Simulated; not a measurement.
{"material": "amorphous Sb₅₃Ge₁₄Se₃₃", "nominal_atomic_percent": {"Ge": 14.0, "Sb": 53.0, "Se": 33.0}, "how_its_cells_were_made": "A learned potential (a NEP) cooled 6 melts of about 100 atoms (starting temperature 1200 K) at 0.7 K/ps, under 0.3 GPa, and another, PET-MAD, annealed them. VASP, in r²SCAN+rVV10 without spin, then relaxed each glass's atoms and volume at 0 K. The melts were cooled under a load, which was chosen to bring six trial glasses near their measured densities. So fast a quench leaves more disorder than a real glass has, and the composition may really crystallise or unmix.", "cell": "Number 6 of 6. One cell's values scatter about the glass's.", "atoms_in_the_cell": {"Ge": 14, "Sb": 54, "Se": 34}, "structure": {"method": "A learned potential's quench, last relaxed in r²SCAN+rVV10 by our DFT code.", "cubic_cell_side_angstrom": 14.618, "positions_angstrom": {"Ge": [[12.83, 5.38, 12.19], [9.69, 14.48, 11.3], [7.92, 3.31, 11.05], [10.03, 1.36, 13.21], [5.29, 7.4, 7.33], [1.77, 8.03, 6.55], [13.59, 8.68, 12.08], [0.04, 11.56, 6.35], [1.28, 4.54, 4.92], [2.69, 9.18, 13.62], [10.59, 7.55, 14.32], [10.11, 3.6, 12.23], [3.66, 5.72, 1.2], [5.62, 12.86, 4.67]], "Sb": [[11.85, 13.62, 10.02], [0.81, 12.26, 11.6], [6.31, 9.01, 0.27], [11.14, 11.95, 3.67], [5.67, 2.34, 12.37], [3.47, 14.31, 3.86], [9.14, 11.93, 1.53], [14.54, 0.74, 7.08], [3.49, 2.37, 14.46], [8.1, 13.86, 5.16], [3.88, 7.28, 3.45], [10.35, 2.2, 4.78], [4.7, 6.96, 13.66], [9.49, 0.16, 2.06], [5.17, 1.19, 1.85], [2.69, 0.01, 12.95], [13.3, 13.63, 14.42], [11.17, 4.97, 14.3], [3.24, 12.65, 8.11], [11.92, 1.24, 8.21], [12.86, 5.16, 7.0], [11.69, 7.06, 5.15], [5.34, 3.98, 2.55], [0.88, 11.15, 14.43], [0.87, 5.11, 12.64], [10.14, 10.58, 12.17], [2.7, 1.39, 10.03], [14.35, 3.99, 1.68], [2.87, 4.2, 7.09], [6.65, 13.23, 13.95], [1.02, 7.13, 4.12], [1.09, 6.33, 0.63], [5.18, 14.14, 11.62], [7.55, 7.33, 2.27], [5.26, 5.19, 5.83], [7.27, 13.71, 7.9], [4.46, 7.78, 9.85], [7.77, 1.21, 14.61], [7.78, 4.65, 1.05], [4.18, 9.85, 2.06], [11.16, 10.66, 7.16], [3.73, 3.83, 10.81], [8.53, 8.24, 9.13], [0.3, 11.12, 2.81], [7.03, 3.46, 7.37], [5.21, 1.2, 7.96], [11.71, 1.25, 0.64], [9.1, 5.77, 5.15], [10.22, 3.91, 7.21], [13.84, 0.08, 11.82], [0.81, 0.23, 1.33], [7.98, 12.42, 11.56], [2.66, 10.23, 9.85], [2.93, 12.94, 0.7]], "Se": [[13.78, 3.45, 5.24], [1.93, 6.37, 8.27], [9.58, 10.46, 5.12], [13.19, 10.86, 11.25], [7.44, 8.26, 6.77], [8.9, 8.34, 12.8], [6.14, 10.87, 3.46], [2.42, 11.95, 5.75], [0.08, 2.88, 13.98], [6.68, 5.27, 13.32], [0.4, 9.52, 7.81], [3.92, 9.03, 6.19], [11.39, 8.1, 7.52], [9.98, 8.15, 1.94], [6.93, 4.95, 9.62], [8.66, 1.42, 9.68], [12.02, 3.62, 10.75], [10.84, 14.39, 6.41], [12.91, 8.4, 14.36], [6.52, 9.26, 10.46], [0.28, 13.03, 8.42], [10.06, 4.37, 3.15], [5.64, 11.85, 6.97], [3.65, 1.44, 5.85], [12.63, 9.98, 2.89], [14.21, 13.55, 3.28], [12.37, 7.22, 10.73], [0.64, 2.47, 8.91], [11.0, 11.53, 14.42], [1.26, 8.02, 11.84], [4.0, 10.69, 12.18], [7.71, 1.8, 4.77], [1.92, 3.19, 3.07], [9.23, 10.79, 8.89]]}}, "density": {"method": "The volume that VASP's r²SCAN+rVV10 gave after the learned potential's quench.", "known_error": "It was about 4% under the measured density in 32 chalcogenide glasses and films.", "g_per_cm3": 5.46}, "thermal_conductivity": {"method": "Calculated by the harmonic theory of Allen and Feldman, in r²SCAN+rVV10 without spin, by our plane-wave PAW DFT code. That relaxed the cell's atoms again at its volume, to 0.003 eV/Å, and found its force constants by perturbation theory, at 300 eV and Γ. They were interpolated to 4×4×4 wavevectors. The long-ranged forces of the Born charges are left out in this cell, where the filled and empty levels at that k-point, which may be a defect's, lie within 0.5 eV, and the levels there are smeared by 0.05 eV. A mode's diffusivity sums its couplings to the others by the heat flux, and we gave that sum's delta function a Gaussian's standard deviation of 0.33 meV, which is four spacings of the lower half of the modes. The modes have Bose–Einstein statistics, and the structure is frozen at every temperature. Anharmonicity, the long free paths of sound waves, any electrons' heat and a film's interfaces are left out.", "known_error": "It usually reads low, and it failed its check on changes. For about 35 chalcogenide glasses and films at room temperature, it gave a median of about 0.75 of the measured value, and 0.6 to 1.15 for eight in ten. Most bulk selenides read about 0.7, as did Ge₂Sb₂Te₅, the best-measured film, while one laboratory's films and two Te-rich glasses mostly read high. It followed the changes among bulk Ge–Ga–Se glasses, but among like tellurides it did worse than assuming none. Other temperatures are unchecked, and many such glasses soften or crystallise below 600 K.", "at_300_k_w_per_m_k": 0.151, "along_x_y_and_z_at_300_k_w_per_m_k": [0.161, 0.156, 0.136], "by_temperature_w_per_m_k": {"100 K": 0.141, "150 K": 0.147, "200 K": 0.149, "250 K": 0.15, "300 K": 0.151, "400 K": 0.151, "500 K": 0.152, "600 K": 0.152}}, "run_times": ["r²SCAN+rVV10 relaxation, perturbation theory and Allen–Feldman sums in our DFT code (102 atoms): 1,152 s on 16 vCPUs (AMD EPYC)."]}